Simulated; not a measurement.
{"formula": "YZnSn", "space_group": "P6_3/mmc", "property": "vacancy", "of": {"defect": "Sn vacancy", "ends_as": "Zn on Sn's site, 4.5 Å from a vacancy of Zn", "charge": 0}, "method": {"name": "r²SCAN supercell, relaxed in a fixed cell", "program": "dft", "known_error": "In 25 pure metals the vacancy's energy was 0.3 eV from the measured one on average and up to 1.1 eV off; no alloy or metallic compound was checked, and of magnetic compounds only two oxides, whose O vacancies were 0.3 and 0.9 eV too high."}, "notes": ["It is in a supercell of 84 atoms that repeats every 11.8 Å.", "Its cell was run without spin, so no moment was looked for.", "In the compound the chemical potential of Sn is at most its element's, and wherever it is lower, the vacancy costs less by as much.", "The values leave out spin–orbit coupling."], "structure": {"cell": {"a": 4.454, "c": 16.166}, "sites": [["Y", "2a", 0, 0, 0], ["Y", "2b", 0, 0, 0.25], ["Zn", "4f", "1/3", "2/3", 0.1611], ["Sn", "4f", "1/3", "2/3", 0.6145]], "relaxed_in": "r²SCAN", "starting_structure": "a calculated one from the Materials Project"}, "values": {"formation_energy_with_its_atom_put_in_its_element_eV": 1.78, "the_same_with_no_atom_moved_eV": 3.23, "element_as": "grey Sn (space group Fd-3m)", "change_of_net_moment_muB": null}, "ground_state": {"method": "r²SCAN", "program": "dft", "energy_above_hull_meV_per_atom": 0, "magnetic_order": "none"}, "notes_on_the_results": {"notes": ["Relaxing moves the nearest atoms: 3 Zn by 0.17 Å inwards on average; 3 Y by 0.10 Å inwards on average. One Zn atom moves into the empty site and leaves its own, so the defect is an antisite, 4.5 Å from a vacancy of Zn. The distances that shorten by 0.4 Å or more, to under 3.6 Å, are 1 Y–Zn from 7.51 to 3.09 Å, 1 Zn–Zn from 2.87 to 2.44 Å, 2 Y–Zn from 6.05 to 3.13 Å, 2 Zn–Zn from 5.30 to 2.51 Å and 1 Y–Zn from 5.34 to 3.31 Å.", "The final run's finer k-points raised the vacancy's energy by 0.16 eV, which is included. A learned potential (PET-OMat) gave DFT its first guess, and found no other low minimum by pushing the atoms around this vacancy. The potential also relaxed nearby atoms of other elements into the empty site. Only its lowest result was a further starting structure for DFT, with one Zn moved in from 4.4 Å away, though the nearest Zn lies at 2.7 Å. That led to the lowest form. A form with the site still empty could persist behind a barrier, which wasn't calculated. Such a search can miss a still lower form. Also relaxed: the same site from its first guess, 1.15 eV higher (its largest move is Zn's 0.37 Å)."]}, "run_times": {"this_property": ["The learned potential PET-OMat, relaxations of a supercell with a vacancy (83 atoms, 1 defect position): 39 s on 16 vCPUs (Intel Xeon).", "r²SCAN relaxation in a fixed cell, 2 runs (83 atoms, 18 k-points): 1.9 min (5 steps) and 2.0 min (6 steps) on 16 vCPUs (AMD EPYC).", "r²SCAN single point, 2 runs (12 atoms): 16 s (126 k-points) and 41 s (700 k-points) on 4 vCPUs (AMD EPYC).", "r²SCAN single point, 2 runs (83 atoms): 78 s (18 k-points) and 3.1 min (100 k-points) on 16 vCPUs (AMD EPYC).", "r²SCAN relaxation in a fixed cell, 2 runs (18 k-points, 4 steps): 7.0 min (83 atoms) and 8.2 min (84 atoms) on 16 vCPUs (Intel Xeon).", "r²SCAN single point (83 atoms, 100 k-points): 10 min on 16 vCPUs (Intel Xeon).", "Together these used 9.2 vCPU-hours.", "Its runs, timed or not, include those on the perfect crystal, but not any shared ones behind its element's energy.", "Besides those, the learned potential PET-OMat, relaxations with an atom of another element moved into the empty site: 10 min on 16 vCPUs (Intel Xeon), for 64 vacancies at once."]}}